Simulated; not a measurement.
{"formula": "C17H12BrNO", "space_group": "P-1", "property": "refractive index and optical absorption", "method": {"name": "r²SCAN+rVV10 by independent particles, moved to HSE06's gap, without excitons, local fields, phonons or spin–orbit coupling", "program": "dft", "known_error": "In our tests on three crystals of molecules or rare-gas atoms the refractive index was 6 to 9% too high, partly because their relaxed cells are denser than the measured ones."}, "notes": ["Local fields, which are strong in a molecule or a molecular ion, would lower the index most along its bonds, and can halve the birefringence, though they hardly changed a carbonate's.", "The onsets rest on HSE06's gap, which is too narrow in such crystals, and leave out excitons, which lower a real edge and so take back much of that error, or reverse it. In our two tests, that gap lay 0.3 and 0.4 eV above the measured edge of absorption.", "Coordinates of k are in the reciprocal axes of the conventional cell.", "The remaining notes are on the crystal's structure and ground state.", "In a crystal of molecules, the gap in r²SCAN+rVV10 was typically 35 to 45% narrower than by G₀W₀ in our tests."], "structure": {"cell": {"a": 5.576, "b": 7.186, "c": 16.148, "alpha": 89.86, "beta": 84.26, "gamma": 84.45}, "sites": [["C", "2i", -0.001, 0.201, 0.2256], ["C", "2i", 0.0234, 0.8077, 0.8605], ["C", "2i", 0.0525, 0.2222, 0.3964], ["C", "2i", 0.1142, 0.2442, 0.9923], ["C", "2i", 0.1464, 0.8583, 0.6314], ["C", "2i", 0.1494, 0.2565, 0.0822], ["C", "2i", 0.1728, 0.8683, 0.7148], ["C", "2i", 0.1699, 0.321, 0.8059], ["C", "2i", 0.2014, 0.281, 0.2536], ["C", "2i", 0.223, 0.2904, 0.34], ["C", "2i", 0.2177, 0.3343, 0.72], ["C", "2i", 0.3508, 0.335, 0.1103], ["C", "2i", 0.3515, 0.244, 0.8529], ["C", "2i", 0.3739, 0.3483, 0.1937], ["C", "2i", 0.3743, 0.8087, 0.2724], ["C", "2i", 0.4218, 0.821, 0.1868], ["C", "2i", 0.4442, 0.2696, 0.6819], ["H", "2i", -0.0055, 0.373, 0.8359], ["H", "2i", 0.0705, 0.2299, 0.4625], ["H", "2i", 0.0789, 0.3966, 0.6834], ["H", "2i", 0.1769, 0.868, 0.8822], ["H", "2i", 0.1988, 0.8606, 0.3027], ["H", "2i", 0.2784, 0.914, 0.5865], ["H", "2i", 0.3256, 0.9295, 0.7363], ["H", "2i", 0.2803, 0.8783, 0.1499], ["H", "2i", 0.3764, 0.3524, 0.3608], ["H", "2i", 0.4858, 0.3901, 0.0663], ["H", "2i", 0.4824, 0.2215, 0.9665], ["H", "2i", 0.526, 0.4112, 0.2148], ["O", "2i", 0.087, 0.7602, 0.0324], ["N", "2i", 0.3242, 0.2377, 0.9401], ["Br", "2i", 0.5085, 0.2882, 0.5645]], "relaxed_in": "r²SCAN+rVV10", "starting_structure": "a measured one from the Crystallography Open Database"}, "values": {"refractive_index_at_long_wavelengths": 1.92, "electronic_permittivity": 3.67, "refractive_index_at_589_nm": 2.01, "refractive_index_at_589_nm_by_polarisation": {"nearly perpendicular to the ac plane": 1.63, "at 16° from a": 1.95, "at 19° from c": 2.37}, "birefringence_at_long_wavelengths": 0.601, "birefringence_at_589_nm": 0.734, "abbe_number": 12, "onset_of_direct_absorption_at_1_per_μm_eV": 3.53, "onset_above_band_gap_eV": 0.01, "onset_of_direct_absorption_at_10_per_μm_eV": 3.6, "direct_absorption_at_589_nm_per_μm": 0, "efficiency_of_an_ideal_solar_cell_0.5_μm_thick_by_direct_absorption_percent": 1.1}, "ground_state": {"method": "r²SCAN+rVV10", "program": "dft", "energy_above_hull_meV_per_atom": 212, "magnetic_order": "none"}, "notes_on_the_results": {"notes": ["Every transition is moved up by 0.66 eV, which makes the least direct gap 3.53 eV, as in HSE06. That is also its band gap, to within 0.02 eV.", "The transition across r²SCAN+rVV10's least direct gap, at a point near k = (0.47, 0.02, −0.36), is weak: its Kane energy 2|p|²/m is 0.47 eV, as a mean over polarisations. The first transition at that point whose mean Kane energy is 1 eV or more lies 0.31 eV higher. But absorption is strong just above that gap, so the transition across the least direct gap doesn't describe the edge.", "Some polarisation reaches 1 per μm at 3.53 eV, and at 3.78 eV all of them do, a spread of 0.25 eV. The first polarisation lies at 49° from a and the last at 27° from b, 87° apart.", "Up to 11 eV, the mean ε₂, smoothed by 0.1 eV, has 7 peaks, of which the lowest in energy and the most prominent are 4.1 at 3.9 eV, 5.3 at 4.6 eV, 4.2 at 5.3 eV and 2.7 at 9.2 eV.", "The remaining notes are on the crystal's structure and ground state.", "Its volume ends 7% smaller and its cell's b ends 6% shorter than in the measured structure from which it began. The calculation leaves out thermal and zero-point expansion."]}, "run_times": {"this_property": ["HSE06 single point with band energies (64 atoms, 16 k-points, bands at 6 k-points): 31 s on 32 vCPUs (AMD EPYC).", "r²SCAN+rVV10 single point with independent-particle optics (64 atoms, 30 k-points, 253 bands, k·p interpolation between the k-points): 50 s on 16 vCPUs (AMD EPYC).", "r²SCAN+rVV10 single point with independent-particle optics (64 atoms, 30 k-points, 1 k-point for the optics, 90 empty bands): 36 s on 16 vCPUs (AMD EPYC).", "Together these used 39 vCPU-minutes."]}}